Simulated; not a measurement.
{"formula": "Cs2ZrBr4F2", "space_group": "C2/m", "property": "effective masses", "method": {"name": "r²SCAN+rVV10 without spin–orbit coupling or phonons, as the bare bands' conductivity masses, averaged over each edge's carriers at 300 K", "program": "The DFT code and BoltzTraP2 26.3.1"}, "notes": ["A carrier's mass is the harmonic mean over directions.", "The distance to the next band is the least at one k-point, among the states within 0.1 eV of the edge.", "Values are capped at 50 mₑ. A heavier mass is only rough, and the interpolation's noise can make it far too light.", "Coordinates of k are in the reciprocal axes of the conventional cell.", "The remaining notes are on the crystal's structure and ground state.", "The gap of a halide in r²SCAN+rVV10 is typically 25 to 35% too narrow, by our tests."], "caution": "Some of these results are doubtful; see the notes after them.", "structure": {"cell": {"a": 12.199, "b": 7.651, "c": 6.069, "beta": 103.2}, "sites": [["Cs", "4i", 0.3277, 0, 0.6636], ["Zr", "2a", 0, 0, 0], ["Br", "8j", 0.0969, 0.2476, 0.8036], ["F", "4i", 0.1319, 0, 0.2588]], "relaxed_in": "r²SCAN+rVV10", "starting_structure": "a calculated one from the Alexandria database"}, "values": {"electron_mass_mₑ": 3.1, "electron_masses_by_direction_mₑ": {"along b": 1.1, "at 17° from [10−1]": 25, "at 21° from [101]": "over 50"}, "electron_density_of_states_mass_mₑ": 9.7, "effective_density_of_conduction_states_at_300_K_per_cm3": 7.6e+20, "conduction_bottom_at": "Γ", "distance_to_the_next_conduction_band_eV": 0.89, "hole_mass_mₑ": 2.7, "hole_masses_by_direction_mₑ": {"along b": 2.1, "at 11° from the normal to the bc plane": 2.2, "at 11° from c": 5.4}, "hole_density_of_states_mass_mₑ": 3.2, "effective_density_of_valence_states_at_300_K_per_cm3": 1.4e+20, "valence_top_at": "zone-boundary point k = (0, 0, 0.5)", "distance_to_the_next_valence_band_eV": 0.04}, "ground_state": {"method": "r²SCAN+rVV10", "program": "dft", "energy_above_hull_meV_per_atom": 55, "magnetic_order": "none"}, "notes_on_the_results": {"notes": ["Electrons, whose edge lies at Γ: 1.07 mₑ along b, 25.3 at 17° from [10−1] and 240 at 21° from [101], with a harmonic mean of 3.07. Their density-of-states mass, with all bands and valleys, is 9.73 mₑ. At the edge's own wavevector, the next band lies 0.99 eV higher. Among the states within 0.1 eV of the edge, that vertical distance falls to about 0.89 eV.", "With spin–orbit coupling the conduction bottom is at a point near k = (0.46, 0.01, 0.13), so the electrons' masses may differ from these."], "on_the_method": {"known_error": "We have no test on bands as narrow as its electrons', whose masses depend strongly on the functional, and whose real carriers often hop as small polarons, while in our tests the holes' masses of nine semiconductors were 13% off HSE06's."}}, "run_times": {"this_property": ["r²SCAN+rVV10 single point with band energies, 5 runs (9 atoms, 36 k-points): from 9 s (bands at 299 k-points) to 19 s (bands at 320 k-points) on 16 vCPUs (Intel Xeon), summing to 75 s.", "r²SCAN+rVV10 single point with band energies (9 atoms, 36 k-points, bands at 1 k-point): 5 s on 4 vCPUs (AMD EPYC).", "BoltzTraP2, band interpolation and Boltzmann transport (9 atoms, 5 bands, 580 irreducible k-points): 5 s on 4 vCPUs (Intel Xeon).", "Together these used 21 vCPU-minutes."]}}